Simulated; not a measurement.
{"formula": "Ca6HfO8", "space_group": "Fm-3m", "property": "point defect", "of": {"defect": "Nb on Hf's site"}, "method": {"name": "DD-RSH-CAM supercell at one k-point, with the atoms held where r²SCAN left them after a search in PBEsol, and corrected for its size", "program": "VASP 6.6.1, with our DFT code for the band gap and the permittivities, and pydefect 0.10.1 for the correction", "known_error": "Seventeen donors' levels were 0.19 eV from measured ones on average, but the six deeper than 0.1 eV were 0.4 off and the worst 1.7."}, "notes": ["VASP then ran DD-RSH-CAM on five of the defect's structures and on the perfect cell, with the atoms held. Those are the states that were stable in r²SCAN or might become so, with any other spin that lay lowest in PBEsol but that neither of the two could hold, and the hybrid hasn't tested any other charge. The valence-band top is the perfect cell's highest level, moved by r²SCAN's step from its k-point to the true top, and the gap of 7.8 eV is DD-RSH-CAM's by our DFT code. These values leave out spin–orbit coupling, which narrows the ground state's gap by 0.04 eV. DD-RSH-CAM's share of exact exchange falls from 100% at short range to 30% at long range, which is the inverse of the crystal's electronic permittivity, and is half way between at 0.3 Å. Where a band edge is made of d levels whose shell isn't full, DD-RSH-CAM's gap can be far too wide: by 1 to 3 eV in the monoxides from MnO to NiO (Liu et al., 2020, J. Phys.: Condens. Matter 32, 015502). In our tests it is 0.7 eV too wide in TiO₂, whose shell is empty, and in LiCoO₂, whose cobalt has no moment, it is 6.5 eV where HSE06 gives 4.2.", "Where Nb has a partly filled d or f shell, its levels are less sure, since its structures and spins come from semilocal functionals, and a hybrid too can misplace such a shell.", "Each charge's spin was chosen at a k-point that splits degenerate levels, and in PBEsol unless another came close there, so a higher one may be the true one. Only the nearest neighbours are listed, so longer bonds may be left out.", "The remaining notes are on the crystal's structure and ground state.", "The gap in r²SCAN is typically 20 to 30% too narrow, by our tests."], "values": {"host_band_gap_eV": 7.77, "stable_charges": [1, 0, -1, -2], "transition_levels": [{"charges": "+1/0", "above_valence_band_eV": 5.36, "below_conduction_band_eV": 2.41}, {"charges": "0/-1", "above_valence_band_eV": 6.23, "below_conduction_band_eV": 1.54}, {"charges": "-1/-2", "above_valence_band_eV": 6.92, "below_conduction_band_eV": 0.86}]}, "structure": {"cell": {"a": 9.529}, "sites": [["Ca", "24d", 0, 0.25, 0.25], ["Hf", "4a", 0, 0, 0], ["O", "8c", 0.25, 0.25, 0.25], ["O", "24e", 0.2202, 0, 0]], "relaxed_in": "r²SCAN", "starting_structure": "a calculated one from the Materials Project"}, "ground_state": {"method": "r²SCAN", "program": "our DFT code", "energy_above_hull_meV_per_atom": 12, "magnetic_order": "none"}, "notes_on_the_results": {"notes": ["Charges from +1 to −3 were calculated, in a supercell of 60 atoms whose images lie 9.5 Å apart. There, at one mean-value k-point, away from Γ, VASP relaxed 18 defect structures with PBEsol, and then, with r²SCAN, the best at each charge that the defect held. A relaxation stops, often at its first step in the second functional, once it is predicted to gain under 4 meV more in the first or 8 meV in the second, and that gain is counted. One that runs out of steps may have up to 50 meV left. The size correction (after Kumagai and Oba) uses a static permittivity of 12.4.", "As the Fermi level rises through the gap, the defect's charge goes from +1 to 0, then −1, then −2. (+1/0) lies 5.36 eV above the valence-band top and 2.41 eV below the conduction-band bottom. (0/−1) lies 6.23 eV above the valence-band top and 1.54 eV below the conduction-band bottom. (−1/−2) lies 6.92 eV above the valence-band top and 0.86 eV below the conduction-band bottom.", "Counting from the valence-band top, the study from r²SCAN's energies, in HSE06's gap of 5.8 eV, has (+1/0) at 4.38 eV; (0/−1) at 4.98 eV; (−1/−2) at 5.41 eV. That puts (+1/0) 1.46 eV, (0/−1) 0.87 eV and (−1/−2) 0.43 eV below HSE06's conduction-band bottom.", "At a charge of +1, it has 6 O at 2.03 Å, where Hf had 6 O at 2.10 Å. At a charge of 0, with one unpaired electron and 86% of the atoms' spin on one Nb, it has 6 O at 2.04 to 2.15 Å, where Hf had 6 O at 2.10 Å. At a charge of −1, with two unpaired electrons and 92% of the atoms' spin on one Nb, it has 6 O at 2.15 to 2.26 Å, where Hf had 6 O at 2.10 Å. At a charge of −2, with three unpaired electrons and 91% of the atoms' spin on one Nb, it has 6 O at 2.28 Å, where Hf had 6 O at 2.10 Å.", "In DD-RSH-CAM some of the charge is in a band at a charge of −3, so that state is left out."]}, "run_times": {"this_property": ["Our DFT code, r²SCAN DFPT permittivity and Born charges with their ground state (15 atoms, 4×4×4 k-mesh, further k-points of its own for the field's response): 11 s on 16 vCPUs (AMD EPYC).", "Our DFT code, RPA@r²SCAN dielectric matrix at one q-point with its ground state (15 atoms, 4 k-points, 902 empty bands, 150 eV screening cutoff): 18 s on 16 vCPUs (AMD EPYC).", "Our DFT code, DD-RSH-CAM single point (15 atoms, 3×3×3 k-mesh): 22 s on 16 vCPUs (AMD EPYC).", "Our DFT code, r²SCAN single point (15 atoms, 4×4×4 k-mesh): 7 s on 4 vCPUs (AMD EPYC).", "Our DFT code, HSE06 single point (15 atoms, 3×3×3 k-mesh): 24 s on 16 vCPUs (AMD EPYC).", "Our DFT code, r²SCAN single point with band energies (15 atoms, 5×5×5 k-mesh, bands at 4 k-points): 7 s on 4 vCPUs (AMD EPYC).", "Our DFT code, r²SCAN DFPT Γ-point phonons, permittivity and Born charges with their ground state (15 atoms, 4×4×4 k-mesh, further k-points of its own for the field's response): 23 s on 16 vCPUs (AMD EPYC).", "pydefect, finite-size charge corrections, 25 runs: 2 to 3 s each on 4 vCPUs (AMD EPYC), summing to 67 s.", "Its runs, timed or not, include those on the perfect crystal, and the semilocal search for the defect's structures."]}}